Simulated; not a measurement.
{"formula": "W2CrB2", "space_group": "P4/mbm", "property": "magnetic moments under pressure", "method": {"name": "r²SCAN, from cells of slightly less and more volume with the shape and atoms relaxed, at 0 K", "program": "dft", "known_error": "In our tests of r²SCAN on three strongly magnetic metals, the net moment's fall with pressure was within 12% of the measured one in two of them, but three times too small in YFe₂, and in 29 crystals whose d ln m/d ln V was 1 or more, another meta-GGA found no magnetic order in half, and typically differed by a factor of two in the rest."}, "notes": ["The values leave out spin–orbit coupling.", "The remaining notes are on the crystal's structure and ground state.", "r²SCAN can give a metal moments that are too large, or that the real one lacks, and can choose the wrong order."], "values": {"log_moment_slope_with_log_volume": 12.7, "hydrostatic_bulk_modulus_GPa": 329}, "structure": {"cell": {"a": 5.812, "c": 3.123}, "sites": [["W", "4g", 0.1768, 0.6768, 0], ["Cr", "2b", 0, 0, 0.5], ["B", "4h", 0.3848, 0.8848, 0.5]], "relaxed_in": "r²SCAN", "starting_structure": "a calculated one, made by putting other elements into a structure from the Materials Project or the Crystallography Open Database and relaxing it with the learned potential PET-OMat"}, "ground_state": {"method": "r²SCAN", "program": "dft", "energy_above_hull_meV_per_atom": 0, "magnetic_order": "antiferromagnetic"}, "notes_on_the_results": {"notes": ["With 2% less and more volume (steps of 0.02 in ln V), and the shape and atoms relaxed, in the same magnetic order, the pressure changes by +6.88 and −6.26 GPa, which is a bulk modulus of 329 GPa. Each 1% of volume changes a by 0.35% and c by 0.30%.", "The integral of the spin density's size, which is 0.16 μB per atom, changes by −25.91% when squeezed and by +24.97% when stretched, so d ln m/d ln V is 12.72."]}, "run_times": {"this_property": ["r²SCAN relaxation in a fixed cell, 6 runs (40 atoms, 216 k-points, spin-polarised): from 35 s (1 step) to 99 s (4 steps) on 16 vCPUs (AMD EPYC), summing to 7.1 min."]}}